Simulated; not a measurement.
{"formula": "Nb4Ga2N", "space_group": "Pbam", "property": "Bader charges", "method": {"name": "r²SCAN, with Bader's analysis of the density", "program": "our DFT code", "known_error": "In our tests on over 100 crystals, our DFT code's and VASP's mean charges of an element differed by 0.01 e in the median, and by about 0.3 e at most, in perchlorates, where our DFT code's match a calculation with all the electrons."}, "notes": ["Sites are numbered by element in the order of the structure's list, and are given only where an element's atoms differ by 0.05 e or more.", "A Bader charge is not an oxidation state: in a salt it's usually smaller, and in an alloy it also counts how the atoms share the space.", "Our own script averages the atoms' charges, and gives any maximum of the density on a bond between two like atoms of a non-metal or metalloid to those atoms.", "Electrons between the atoms, as in an electride, count as an atom's unless the density has a maximum there."], "structure": {"cell": {"a": 7.201, "b": 9.899, "c": 3.086}, "sites": [["Nb", "4g", 0.1795, 0.0793, 0], ["Nb", "4h", 0.1381, 0.8037, 0.5], ["Ga", "4g", 0.0615, 0.372, 0], ["N", "2b", 0, 0, 0.5]], "relaxed_in": "r²SCAN", "starting_structure": "a calculated one from the Alexandria database"}, "values": {"mean_charges_e": {"Nb": 0.78, "Ga": -0.69, "N": -1.76}, "charges_of_unlike_sites_e": {"Nb1": 0.87, "Nb2": 0.7}, "mean_basin_volumes_Å3": {"Nb": 15.9, "Ga": 18.1, "N": 10.1}}, "ground_state": {"method": "r²SCAN", "program": "our DFT code", "energy_above_hull_meV_per_atom": 130, "magnetic_order": "none"}, "run_times": {"this_property": ["Our DFT code, r²SCAN single point with Bader charges (14 atoms, 384 k-points): 25 s on 16 vCPUs (Intel Xeon)."]}}